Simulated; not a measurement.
{"formula": "ScTa2Al4", "space_group": "I4/mmm", "property": "core-level binding energy in X-ray photoemission", "of": {"line": "Al 2p3/2"}, "method": {"name": "HSE06 without the valence electrons' spin–orbit coupling, with a core electron lifted to the Fermi level on one atom in a supercell of 28 atoms, and the valence electrons relaxed (ΔSCF)", "program": "dft", "known_error": "In our tests without moments, this calculation in HSE06 missed 25 measured lines of B to Ti by 0.45 eV on average, mostly on the low side."}, "notes": ["The energies are the calculation's own, with no measured line to set their scale. In the supercell, the DFT code's search for a lower state of the electrons was off. Satellites, vibrations and surfaces are left out."], "structure": {"cell": {"a": 6.749, "c": 5.422}, "sites": [["Sc", "2a", 0, 0, 0], ["Ta", "4d", 0, 0.5, 0.25], ["Al", "8h", 0.3033, 0.3033, 0]], "relaxed_in": "r²SCAN", "starting_structure": "a calculated one from the Alexandria database"}, "values": {"binding_energy_from_the_fermi_level_eV": 72.09, "counted_from": "the Fermi level"}, "ground_state": {"method": "r²SCAN", "program": "dft", "energy_above_hull_meV_per_atom": 25, "magnetic_order": "none"}, "notes_on_the_results": {"notes": ["The same calculation in plain r²SCAN gives 73.59 eV. Part of that difference is the core's own, and alike in all of the element's crystals."]}, "run_times": {"this_property": ["HSE06 single point (7 atoms, 300 k-points): 16 s on 16 vCPUs (AMD EPYC).", "HSE06 ΔSCF core-level binding energy from a ground state and a spin-polarised core-hole run (28 atoms, 75 k-points): 15 min on 32 vCPUs (AMD EPYC).", "r²SCAN single point (7 atoms, 300 k-points): 5 s on 4 vCPUs (AMD EPYC).", "r²SCAN ΔSCF core-level binding energy from a ground state and a spin-polarised core-hole run (28 atoms, 75 k-points): 90 s on 16 vCPUs (Intel Xeon).", "Together these used 8.3 vCPU-hours."]}}